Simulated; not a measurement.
{"film": "amorphous Ga₂O₃", "defect": "two H in an oxygen vacancy", "method": "Plane-wave PAW DFT in VASP 6.6.1, with the potentials In_d, Ga_d_GW, Zn, O and H, at 450 eV, in a periodic amorphous cell of about 72 metal atoms, made self-consistent at the one k-point (¼, ¼, ¼). Each run begins with a rough one in PBEsol, which in a charged cell gives a BRMIX warning, as it starts from neutral atoms. Every run is a single point at a structure that r²SCAN relaxed in our DFT code, in a cell that a learned potential had quenched. A defect's structure is a minimum from a search about one site. It needn't be the lowest there, nor its charge the stable one. The cell has one defect for about 100 O, and a uniform background cancels any charge. Its O are matched to the perfect film's by the least movement, which also names any vacant site, and a distance from the defect is from the nearest of that site and its H. r²SCAN and LAK are meta-GGAs, and HSE06 is a screened hybrid. A shift is a core electron's binding energy, as XPS sees it, less its element's mean in the perfect cell. An initial-state shift has no hole, and is that of the depth of r²SCAN's 1s level, for the metals too. A shift with the hole comes from the cost in total energy of taking an electron from one atom's O 1s, In 3d, Ga 2p or Zn 2p shell and out of the cell, while the valence electrons relax, without spin, and the atoms and the other core electrons are held. That cost less the 1s level's depth is set against its mean over eight O, or two atoms of that metal, drawn at random from the perfect cell, and the difference is added to the initial-state shift. A defect's cell is aligned with the perfect one on the levels of the half of the atoms that lie furthest from the defect. The atoms described are any hydroxyl's O, the nearest metal to any H on metal and, where electrons are trapped, the nearby metal or pair of metals whose spheres gain most s electrons in r²SCAN. Beside an H, those must also match the metals that hold the electrons in our DFT code. If that leaves no O or no metal, the most changed one is added, which is that within 4 Å whose 1s level the defect moves most, up or down. In, Ga and Zn count as bonded to O within 2.65, 2.35 and 2.5 Å, and to H within 2.45, 2.2 and 2.25, and H to O within 1.3. Sites with no such form, which can be most of them, give no value. Two sites that lead to one form count once, and a quantity is over those that have it in all its methods.", "film's_making": "The film is modelled by 8 cubic, periodic and stoichiometric cells of 180 atoms, with no surface and no hydrogen of their own. A learned potential cooled each from a melt, at 10 K/ps from 1,900 to 700 K, at no pressure. r²SCAN relaxed the cells to zero pressure, though a cube keeps a shear stress of about 1 GPa, and aged them: it put a vacancy (neutral, and +2) or a proton at each O, or a hydride beside each metal atom, relaxed, undid that and relaxed again, and kept any form that was over 0.04 eV lower with no O–O or metal–metal bond. A wider search can still find lower ones. A sputtered or ALD film isn't made so, and its structure may differ.", "known_errors": "An initial-state shift can have the wrong sign beside a defect: in our first 450 or so defects, r²SCAN's hole added 0.4 to 1.0 eV at a hydroxyl, and took 0.3 to 1.0 eV from a metal with trapped electrons, 0.2 ± 0.1 from a hydride's metal and 0.1 ± 0.2 from an O beside a vacancy. Beside a charged defect that was alone, with no free carriers, the shifts would be roughly 0.2 eV higher for each positive charge and lower for each negative one, which can be 100% of them, and that isn't added. The few drawn atoms leave the zero of the shifts with a hole unsure by about 0.04 eV, or 8% of a shift of 0.5 eV. In five defects' cells, a cutoff of 600 eV or four k-points moved r²SCAN's shifts by at most 0.01 eV, or 2% of their mean size. Between gases, such shifts were within about 5% of those of PySCF with all electrons, though each metal had only two or three gases. No larger cell was tried, and no second code has repeated a film.", "lab_check": "Against hydroxyls' measured O 1s shifts in eight crystalline hydroxides and oxyhydroxides, r²SCAN's were 14% (0.16 eV) off on average, mostly too small, which passes our bar of 25%. LAK's and HSE06's were 12% off. In amorphous InGaZnO₄, ZnGa₂O₄ and ZnAl₂O₄, seven separations of O 1s from a metal's line, less the same in that metal's own oxide, were 92% (0.23 eV) off in r²SCAN, which misses that bar, though the sources themselves scatter by 0.1 to 0.3 eV. The shifts of metal–metal bonds in GaSe and InSe had the right sign and were 33% too small, but are too few for a test. No shift at a vacancy or a hydride was checked.", "summary_of": "XPS shifts", "density_g/cm³": 5.26, "cells": 8, "the Ga 2p shift of the nearest metal to an H on metal at charge +2, with the hole, in eV": {"values": 8, "mean": {"r²SCAN": 0.33, "LAK": 0.33, "HSE06": 0.33}, "standard_deviation": {"r²SCAN": 0.34, "LAK": 0.36, "HSE06": 0.36}, "least": {"r²SCAN": -0.34, "LAK": -0.35, "HSE06": -0.37}, "most": {"r²SCAN": 0.61, "LAK": 0.65, "HSE06": 0.67}, "mean_by_the_atom's_neighbours,_or_for_a_hydroxyl's_H_by_its_O's": {"3 O and 1 H (4 values)": {"r²SCAN": 0.16, "LAK": 0.14, "HSE06": 0.15}, "4 O and 1 H (4 values)": {"r²SCAN": 0.49, "LAK": 0.52, "HSE06": 0.52}}}, "the Ga 2p shift of the nearest metal to an H on metal at charge 0, with the hole, in eV": {"values": 16, "mean": {"r²SCAN": -0.07, "LAK": -0.07, "HSE06": -0.08}, "standard_deviation": {"r²SCAN": 0.37, "LAK": 0.39, "HSE06": 0.39}, "least": {"r²SCAN": -0.8, "LAK": -0.84, "HSE06": -0.85}, "most": {"r²SCAN": 0.6, "LAK": 0.64, "HSE06": 0.61}, "mean_by_the_atom's_neighbours,_or_for_a_hydroxyl's_H_by_its_O's": {"3 O and 1 H (7 values)": {"r²SCAN": -0.12, "LAK": -0.13, "HSE06": -0.14}, "4 O and 1 H (7 values)": {"r²SCAN": -0.02, "LAK": 0.0, "HSE06": -0.03}}}, "the O 1s shift of a hydroxyl's O at charge +2, with the hole, in eV": {"values": 8, "mean": {"r²SCAN": 1.4, "LAK": 1.51, "HSE06": 1.42}, "standard_deviation": {"r²SCAN": 0.44, "LAK": 0.44, "HSE06": 0.45}, "least": {"r²SCAN": 0.73, "LAK": 0.81, "HSE06": 0.74}, "most": {"r²SCAN": 2.06, "LAK": 2.17, "HSE06": 2.11}}, "the O 1s shift of the most changed O within 4 Å at charge 0, with the hole, in eV": {"values": 8, "mean": {"r²SCAN": -0.22, "LAK": -0.22, "HSE06": -0.23}, "standard_deviation": {"r²SCAN": 0.62, "LAK": 0.62, "HSE06": 0.64}, "least": {"r²SCAN": -0.95, "LAK": -0.92, "HSE06": -0.97}, "most": {"r²SCAN": 0.95, "LAK": 0.97, "HSE06": 0.97}}, "the change from the perfect film in the mean initial-state shift of the O other than a hydroxyl's within 4 Å of the defect at charge +2, in eV": {"values": 8, "mean": {"r²SCAN": 0.22}, "standard_deviation": {"r²SCAN": 0.05}, "least": {"r²SCAN": 0.14}, "most": {"r²SCAN": 0.28}}, "the change from the perfect film in the mean initial-state shift of the O within 4 Å of the defect at charge 0, in eV": {"values": 8, "mean": {"r²SCAN": 0.02}, "standard_deviation": {"r²SCAN": 0.03}, "least": {"r²SCAN": -0.01}, "most": {"r²SCAN": 0.06}}, "the change from the perfect film in the number of the cell's O other than a hydroxyl's with an initial-state shift of over +0.8 eV at charge +2": {"values": 8, "mean": {"r²SCAN": 1.75}, "standard_deviation": {"r²SCAN": 1.28}, "least": {"r²SCAN": 0.0}, "most": {"r²SCAN": 4.0}}, "the change from the perfect film in the number of the cell's O with an initial-state shift of over +0.8 eV at charge 0": {"values": 8, "mean": {"r²SCAN": 0.38}, "standard_deviation": {"r²SCAN": 0.74}, "least": {"r²SCAN": -1.0}, "most": {"r²SCAN": 1.0}}}